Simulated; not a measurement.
{"material": "perovskite SrTiO₃ with 1 Hf for Ti in 4 formula units, as a (001) film at +3% biaxial strain", "wanted": "its permittivity, soft modes and gap, as a capacitor's dielectric", "series": ["perovskite SrTiO₃ with 1 M for Ti in 4 formula units, as a (001) film at +3% biaxial strain: M changes", "perovskite SrTiO₃ with 1 Hf for Ti in 4 formula units, as a (001) film under biaxial strain: the strain changes"], "method": "Plane-wave PAW DFT in VASP 6.6.1 (a patched build, r10), at 0 K and without spin, in a neutral periodic cell, Sr₄Ti₃HfO₁₂. It has a cutoff of 600 eV, mostly the GW potentials, a correction for Pulay stress, and 16 k-points, moved a quarter of a step off Γ. The learned potential PET-MAD searched for distortions from 33 shaken starts, and PBEsol relaxed its lowest 2 minima and went on from the lowest. Each functional relaxed the atoms and the lattice itself, and went on downhill wherever a vibration at Γ was unstable, alone or with a strain, whose stiffness was taken from the learned potential. So only distortions with this cell's period were tried. The film is a bulk cell with no surfaces, which can stretch and shear out of its plane. Its strain is counted from the stress-free cell's lattice in the same functional, made cubic at its own volume, and is positive in tension. Force constants are by central differences: along all 57 directions in PBEsol, and along the soft and polar ones (11 in r²SCAN+rVV10 and 11 in the LDA) in the others, with PBEsol's between the rest. Optical permittivities and Born charges are by perturbation theory, which VASP doesn't have for meta-GGAs. So each permittivity that is labelled r²SCAN+rVV10 has that functional's structure and forces, but PBEsol's optical part and Born charges on that structure. For fields of 1 MV/cm, the atoms are relaxed at fixed strain under the field's forces on their zero-field Born charges, with the symmetry that the field leaves. Gaps are on a finer mesh through Γ. A hybrid's is for the r²SCAN+rVV10 structure, as PBEsol's gap there plus the hybrid's change from it on a coarse mesh. The dielectric-dependent hybrid is PBE0 with its share of exact exchange set to 1 over PBEsol's mean optical permittivity there.", "definitions": "Permittivities are relative and at fixed strain, for one domain with classical ions at 0 K, and have no part from moving walls, hopping defects or carriers. a, b and c are the conventional axes of the ideal perovskite structure, as this cell deforms them. Where it shears them, values along a, b and c are along the three perpendicular directions that lie nearest to them. A mean is a third of the trace. A numerical range is for every force constant being 0.1 eV/Å² stiffer or softer, and a permittivity is given as over a value where a direction that carries a dipole is too flat to resolve. The permittivity between two fields is the change in electric displacement over the change in field, each applied to the relaxed cell. An axis's soft mode is the lowest transverse vibration that gives at least a tenth of the ions' permittivity along it, or else the one that gives most. Where several give about a tenth, a slight change in the forces can change which that is. Even with no strain, a film's plane can split equal vibrations, and so their share. A negative frequency is an imaginary one. A polar distortion is one that allows a polarisation which the ions on their ideal sites wouldn't, and may be only a dopant's off-centring. Shifts are from the nearest ideal sites, less the anions' mean shift. Their polarisation has no part from the electrons, and includes that of the atoms that move around a dopant or vacancy, which isn't ferroelectricity. Space groups hold within 0.012 Å, and coordinations are Hoppe's effective ones. A cell's framework is the bonds of the cations on Ti's sites, up to 1.3 times each one's mean length. The cell counts as its phase while it keeps most of the ideal framework's bonds, gains few others, and keeps roughly its shape, so it may be tilted, distorted, or rebuilt around a dopant.", "known_errors": ["Against measurements, where the first method is judged by marks that were set beforehand. In these checks alone, a cell with any polar distortion counts as having a 1/ε of 0, since none of the measured crystals is ferroelectric.", "1/ε of titanates and KTaO₃ at room temperature, in r²SCAN+rVV10, PBEsol and the LDA: 5 values are off by a mean 46%, 61% and 32%, or with signs −43%, −61% and −12% (mark 20%). That misses. Scored again afterwards, with each polar cell's own permittivity: 5 values are off by a mean 36%, 42% and 32%, or with signs −33%, −41% and −12%.", "1/ε of rutile, titanates and BaZrO₃ under 50 K, in r²SCAN+rVV10, PBEsol and the LDA: 6 values are off by a mean 32%, 49% and 31%, or with signs −27%, −49% and −2.7% (mark 20%). That misses.", "1/ε between undoped oxides or their axes, in r²SCAN+rVV10, PBEsol and the LDA: 20 changes are off by 23%, 24% and 26% of their mean size (mark 50%); the sign is right in 20, 20 and 20 of 20 (mark 80%). That passes. Scored again afterwards, with each polar cell's own permittivity: 20 changes are off by 24%, 26% and 26% of their mean size; the sign is right in 20, 19 and 20 of 20.", "1/ε with doping or alloying, in rutile, perovskites and MgO, where Al in rutile has only a sign, in r²SCAN+rVV10, PBEsol and the LDA: 7 changes are off by 132%, 122% and 136% of their mean size (mark 50%); the sign is right in 8, 5 and 7 of 10 (mark 80%). That misses. Scored again afterwards, with each polar cell's own permittivity: 7 changes are off by 62%, 72% and 63% of their mean size; the sign is right in 8, 6 and 7 of 10.", "Whether a crystal, alloy or strained film is ferroelectric when cold, in r²SCAN+rVV10, PBEsol and the LDA: it's right in 17, 15 and 17 of 19 (mark 80%). That passes.", "Anatase's soft mode under strain, with no measurement on strained rutile, in r²SCAN+rVV10, PBEsol and the LDA: 3 changes are off by 113%, 121% and 62% of their mean size (mark 50%); the sign is right in 3, 3 and 3 of 3 (mark 100%). That misses.", "SrTiO₃'s permittivity between ±1 MV/cm at room temperature, from a fit that is probably extrapolated, and which of two directions in rutile a field lowers more, in r²SCAN+rVV10, PBEsol and the LDA: 1 value is off by 39%, 54% and 17%, or with signs 39%, 54% and 17% (mark 30%); the sign is right in 1, 1 and 1 of 1 (mark 100%). That misses.", "Undoped oxides' soft modes at room temperature, in r²SCAN+rVV10, PBEsol and the LDA: 11 values are off by a mean 17%, 27% and 15%, or with signs −14%, −27% and −9% (mark 15%). That misses.", "Lattice constants from rutile to RuO₂, IrO₂ and SnO₂, in r²SCAN+rVV10, PBEsol and the LDA: 6 changes are off by 10%, 17% and 16% of their mean size (mark 20%); the sign is right in 6, 6 and 6 of 6 (mark 100%). That passes.", "Undoped oxides' lattice constants at room temperature, in r²SCAN+rVV10, PBEsol and the LDA: 12 values are off by a mean 0.2%, 0.3% and 1.2%, or with signs −0.2%, −0.3% and −1.2% (mark 0.5%). That passes.", "Undoped oxides' optical permittivity, which for the first method is PBEsol's on its structure, in r²SCAN+rVV10, PBEsol and the LDA: 7 values are off by a mean 15%, 16% and 15%, or with signs 15%, 16% and 15% (mark 10%). That misses.", "Undoped oxides' gaps, mostly optical ones, in HSE06, the dielectric-dependent hybrid, r²SCAN+rVV10, PBEsol and the LDA: 18 values are off by a mean 8%, 6%, 29%, 42% and 40%, or with signs −2.6%, 3.0%, −29%, −42% and −40% (mark 10%); 11 changes are off by 38%, 20%, 38%, 48% and 43% of their mean size (mark 50%); the sign is right in 10, 11, 10, 9 and 10 of 11 (mark 80%). That passes.", "Undoped SrTiO₃ is slightly ferroelectric here in r²SCAN+rVV10 and PBEsol, but not in the LDA, so a change that undoes this can raise its permittivity. The real crystal isn't polar even when cold, because of its ions' quantum motion, which is left out here.", "A ferroelectric cell's permittivity is that of one frozen domain. So a dopant or strain that makes it more polar can lower it here, and yet raise it at room temperature, by bringing the Curie point nearer. No such permittivity has a check against measurements.", "A finer k-mesh moved a soft mode's force constant by up to 0.1 eV/Å² in rutile, anatase and SrTiO₃, which is about 3% of a permittivity of 100, and 30% of one of 1,000. Equivalent axes can differ by as much. Four cases were repeated whole on finer meshes, which moved their gaps by under 1%.", "In the first 63 repeats in Quantum ESPRESSO, with other potentials, PBEsol's 1/ε differed by a median 3%. Soft crystals differed more: KTaO₃'s permittivity was about 330 here and 2,500 there, and BaO's 109 and 75.", "A doped cell is one arrangement, and not an average over them. So the arrangement, and the cell's shape, can decide the sign of a change, and of a trend with the share.", "The learned potential slightly favours polar forms. Of the first 135 cells that were searched again from another seed, two ended lower, by 1 and 4 meV per formula unit. "], "doubts": ["Some of these results are doubtful; see the notes after them."], "static_permittivity_normal_to_the_film": {"r²SCAN+rVV10": 164, "PBEsol": "over 170", "LDA": 175}, "static_permittivity_along_a_b_c": {"r²SCAN+rVV10": [50.6, 50.6, 164], "PBEsol": [51.6, 51.6, "over 170"], "LDA": [48.8, 48.8, 175]}, "mean_static_permittivity": {"r²SCAN+rVV10": 88.5, "PBEsol": "over 89", "LDA": 90.8}, "principal_static_permittivities": {"r²SCAN+rVV10": [40.9, 60.3, 164], "PBEsol": [40.9, 61.6, "over 170"], "LDA": [41.4, 56.0, 175]}, "optical_permittivity_along_a_b_c": {"PBEsol on the r²SCAN+rVV10 structure": [5.2, 5.2, 5.51], "PBEsol": [5.18, 5.18, 5.48], "LDA": [5.27, 5.27, 5.54]}, "normal to the film": {"static_permittivity's_numerical_range": {"r²SCAN+rVV10": [137, "no upper bound"], "PBEsol": [171, "no upper bound"], "LDA": [104, "no upper bound"]}, "permittivity_between_fields_of_±1_MV_per_cm": {"r²SCAN+rVV10": 99.9, "PBEsol": 114, "LDA": 95.9}, "polarisation_gained_in_each_field_uC_per_cm2": {"r²SCAN+rVV10": [8.75, 8.75], "PBEsol": [10.01, 10.01], "LDA": [8.4, 8.4]}, "energy_stored_in_each_field_J_per_cm3": {"r²SCAN+rVV10": [3.55, 3.55], "PBEsol": [3.49, 3.49], "LDA": [3.35, 3.35]}}, "soft_mode_along_a_b_c_per_cm": {"r²SCAN+rVV10": [64, 64, 38], "PBEsol": [70, 70, 14], "LDA": [70, 70, 21]}, "its_share_of_the_ions'_permittivity": {"r²SCAN+rVV10": [0.2, 0.2, 0.27], "PBEsol": [0.22, 0.22, 0.78], "LDA": [0.11, 0.11, 0.52]}, "the_cell's_lowest_and_highest_optical_vibration_per_cm": {"PBEsol": [14, 816]}, "gap_eV": {"r²SCAN+rVV10": 3.08, "PBEsol": 2.71, "LDA": 2.68, "HSE06": 4.24, "dielectric-dependent hybrid": 4.41}, "dielectric-dependent_hybrid's_share_of_exact_exchange": 0.188, "space_group": {"r²SCAN+rVV10": "P2, with a polar distortion", "PBEsol": "P2, with a polar distortion", "LDA": "P2, with a polar distortion"}, "a_b_c_A": {"r²SCAN+rVV10": [4.064, 4.064, 3.861], "PBEsol": [4.06, 4.06, 3.851], "LDA": [4.02, 4.02, 3.816]}, "angles_deg": {"r²SCAN+rVV10": [90.1, 90.1, 90.0], "PBEsol": [90.1, 90.1, 90.0], "LDA": [90.0, 90.0, 90.0]}, "volume_per_formula_unit_A3": {"r²SCAN+rVV10": 63.77, "PBEsol": 63.47, "LDA": 61.67}, "mean_polar_shift_of_Ti_along_a_b_c_A": {"r²SCAN+rVV10": [-0.135, 0.135, 0.0], "PBEsol": [-0.144, 0.144, 0.0], "LDA": [-0.13, 0.13, 0.0]}, "polarisation_of_the_ions'_shifts_by_formal_charges_uC_per_cm2": {"r²SCAN+rVV10": 24.7, "PBEsol": 27.2, "LDA": 25.2}, "mean_angle_at_the_anions_that_join_octahedra_deg": {"r²SCAN+rVV10": 165.4, "PBEsol": 164.2, "LDA": 163.8}, "as_a_film": {"normal_along_a_b_c": [0.0, 0.0, 1.0], "mean_stress_in_the_plane_GPa": {"r²SCAN+rVV10": 6.5, "PBEsol": 5.9, "LDA": 6.7}, "energy_over_the_stress-free_cell_meV_per_formula_unit": {"r²SCAN+rVV10": 91.5, "PBEsol": 83.4, "LDA": 94.8}}, "what_explains_them_in_r²SCAN+rVV10": {"by_element": {"Sr": {"mean_bond_A": 2.758, "shortest_bond_A": 2.587, "coordination": 10.4, "largest_shift_A": 0.17, "mean_PBEsol_born_charge_along_a_b_c_e": [2.59, 2.59, 2.47]}, "Hf": {"mean_bond_A": 2.066, "shortest_bond_A": 2.034, "coordination": 5.9, "largest_shift_A": 0.09, "mean_PBEsol_born_charge_along_a_b_c_e": [6.24, 6.24, 6.36]}, "Ti": {"mean_bond_A": 1.936, "shortest_bond_A": 1.848, "coordination": 5.2, "largest_shift_A": 0.23, "mean_PBEsol_born_charge_along_a_b_c_e": [5.64, 5.64, 6.71]}, "O": {"largest_shift_A": 0.31, "mean_PBEsol_born_charge_along_a_b_c_e": [-2.79, -2.79, -3.03]}}, "framework's_bonds": {"ideal": 24, "lost": 0, "new": 0}, "valence_edge": {"over_the_mean_potential_at_the_oxygen_cores_eV": 121.98, "elements'_shares": {"O": 0.96}}, "conduction_edge": {"over_the_mean_potential_at_the_oxygen_cores_eV": 125.06, "elements'_shares": {"Ti": 0.84, "Hf": 0.07, "O": 0.06}}}, "changes": {"from": "perovskite SrTiO₃ with 1 Hf for Ti in 4 formula units, as a (001) film at 0% biaxial strain", "1000 over the static permittivity normal to the film": {"r²SCAN+rVV10": -13.3, "PBEsol": -17.1, "LDA": -10.1, "methods_agree_on_the_sign": "yes", "note": "In PBEsol this change is only an estimate, since a direction in this cell is too flat to resolve. With a force constant of 0.02 eV/Å² there, 1000 over that cell's permittivity is 2.3, but it could be from 0 to 5.8."}, "1000 over the mean static permittivity": {"r²SCAN+rVV10": -0.5, "PBEsol": -7.7, "LDA": 2.3, "methods_agree_on_the_sign": "no", "note": "In PBEsol this change is only an estimate, since a direction in this cell is too flat to resolve. With a force constant of 0.02 eV/Å² there, 1000 over that cell's permittivity is 5.7, but it could be from 0 to 11.2."}, "the permittivity between fields of ±1 MV/cm normal to the film": {"r²SCAN+rVV10": 42.7, "PBEsol": 59.8, "LDA": -95.1, "methods_agree_on_the_sign": "no"}, "the gap, in eV": {"r²SCAN+rVV10": 0.43, "PBEsol": 0.36, "LDA": 0.49, "HSE06": 0.45, "dielectric-dependent hybrid": 0.51, "methods_agree_on_the_sign": "yes"}}, "r²SCAN+rVV10_structure": {"cell_A": [[4.064, 4.064, 0.0], [4.064, -4.064, 0.0], [0.007, 0.007, -7.722]], "fractional_positions": {"Sr": "0.9989 0.9851 0.4957; 0.0011 0.9851 0.0043; 0.5017 0.4827 0.4958; 0.4983 0.4827 0.0042", "Hf": "0.0000 0.4949 0.7500", "Ti": "0.0000 0.4711 0.2500; 0.5000 0.9919 0.7500; 0.5000 0.9711 0.2500", "O": "0.9498 0.5237 0.4902; 0.0502 0.5237 0.0098; 0.2547 0.2489 0.7260; 0.5459 0.0140 0.4986; 0.2421 0.2594 0.2730; 0.4541 0.0140 0.0014; 0.2581 0.7610 0.7254; 0.2589 0.7607 0.2744; 0.7453 0.2489 0.7740; 0.7419 0.7610 0.7746; 0.7579 0.2594 0.2270; 0.7411 0.7607 0.2256"}}, "notes_on_the_results": {"doubts": ["In r²SCAN+rVV10, PBEsol and the LDA a vibration that carries a dipole is so soft that the static permittivity normal to the film is uncertain by more than 20%.", "The dopants have one of several orientations to the film, the same at every strain. In the stress-free cell, PBEsol's permittivity is 52.7 normal to this plane, and 52.7 to 120 over the planes that are equivalent without dopants or distortions.", "In r²SCAN+rVV10, PBEsol and the LDA the cell is polar, so its permittivity may be a frozen ferroelectric's, and far from that at room temperature.", "In PBEsol and the LDA a vibration is so flat that the space group, and the directions of any tilts or polarisation, aren't settled."]}, "run_times": ["a search with the learned potential PET-MAD, 2 runs (20 atoms): 65 to 72 s each on 16 vCPUs (Intel Xeon).", "PBEsol relaxation in VASP, 6 runs (20 atoms): 126 to 389 s each on 16 vCPUs (AMD EPYC, Intel Xeon).", "PBEsol forces on displaced atoms in VASP, 11 runs (20 atoms): 642 to 1,220 s each on 16 vCPUs (AMD EPYC, Intel Xeon).", "r²SCAN+rVV10 relaxation in VASP, 3 runs (20 atoms): 624 to 1,263 s each on 16 vCPUs (AMD EPYC).", "PBEsol permittivity and Born charges by perturbation theory in VASP, 3 runs (20 atoms): 616 to 751 s each on 16 vCPUs (AMD EPYC).", "r²SCAN+rVV10 forces on displaced atoms in VASP, 13 runs (20 atoms): 559 to 1,258 s each on 16 vCPUs (AMD EPYC).", "r²SCAN+rVV10 relaxation under constant forces in VASP, 2 runs (20 atoms): 871 to 1,363 s each on 16 vCPUs (AMD EPYC, Intel Xeon).", "r²SCAN+rVV10 levels on a fine mesh in VASP (20 atoms): 438 s on 16 vCPUs (AMD EPYC).", "PBEsol relaxation under constant forces in VASP (20 atoms): 447 s on 16 vCPUs (AMD EPYC).", "PBEsol levels on a fine mesh in VASP, 3 runs (20 atoms): 235 to 279 s each on 16 vCPUs (AMD EPYC).", "LDA relaxation in VASP, 2 runs (20 atoms): 164 to 380 s each on 16 vCPUs (AMD EPYC).", "LDA forces on displaced atoms in VASP, 4 runs (20 atoms): 507 to 1,003 s each on 16 vCPUs (AMD EPYC, Intel Xeon).", "LDA permittivity and Born charges by perturbation theory in VASP (20 atoms): 495 s on 16 vCPUs (Intel Xeon).", "LDA relaxation under constant forces in VASP (20 atoms): 336 s on 16 vCPUs (AMD EPYC).", "LDA levels on a fine mesh in VASP (20 atoms): 187 s on 16 vCPUs (AMD EPYC).", "HSE06 single point in VASP, 2 runs (20 atoms): 544 to 612 s each on 32 vCPUs (AMD EPYC).", "dielectric-dependent hybrid single point in VASP (20 atoms): 521 s on 32 vCPUs (AMD EPYC)."]}